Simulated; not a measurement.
{"formula": "Bi2AlS4I", "space_group": "C2/m", "property": "refractive index and optical absorption", "method": {"name": "r²SCAN with spin–orbit coupling, by independent particles, with the shift that would give HSE06's gap without the coupling, and without excitons, local fields or phonons", "program": "dft", "known_error": "In our tests it missed 15 measured gaps of compounds of Tl, Pb or Bi by 0.4 eV on average, mostly too low, and eight refractive indices were 4% too high."}, "notes": ["Each transition is smeared by 0.1 eV, which limits how well an onset is placed.", "Local fields would lower the index and the absorption most for light polarised perpendicular to its layers. In our tests on four layered semiconductors, that index less the one within the layers was 0.2 to 0.6 too high, so a large birefringence may be half the real one, and a small one many times too small or of the wrong sign.", "The remaining notes are on the crystal's structure and ground state.", "Without spin–orbit coupling, the gap in r²SCAN+rVV10 of a compound of Pb, Bi or Po can be far wider than the real one, as it is in PbTe and Bi₂Te₃.", "With spin–orbit coupling a gap in r²SCAN+rVV10 is usually too narrow, so it needn't be nearer the real one than the gap without."], "caution": "Some of these results are doubtful; see the notes after them.", "values": {"refractive_index_at_long_wavelengths": 3.08, "electronic_permittivity": 9.46, "refractive_index_at_589_nm": 3.66, "refractive_index_at_589_nm_by_polarisation": {"at 26° from c": 3.33, "along b": 3.63, "at 53° from a": 4.0}, "birefringence_at_long_wavelengths": 0.377, "birefringence_at_589_nm": 0.664, "abbe_number": null, "onset_of_direct_absorption_at_1_per_μm_eV": 1.66, "onset_above_band_gap_eV": 0.07, "onset_of_direct_absorption_at_10_per_μm_eV": 2.39, "direct_absorption_at_589_nm_per_μm": 6.1, "efficiency_of_an_ideal_solar_cell_0.5_μm_thick_by_direct_absorption_percent": 28.3}, "structure": {"cell": {"a": 12.049, "b": 3.821, "c": 9.902, "beta": 116.26}, "sites": [["Bi", "4i", 0.2098, 0, 0.7747], ["Al", "2a", 0, 0, 0], ["S", "4i", 0.1489, 0, 0.2555], ["S", "4i", 0.3904, 0, 0.056], ["I", "2d", 0, 0.5, 0.5]], "relaxed_in": "r²SCAN+rVV10", "starting_structure": "a calculated one, made by putting other elements into a structure from the Materials Project or the Crystallography Open Database and relaxing it with the learned potential PET-OMat"}, "ground_state": {"method": "r²SCAN+rVV10", "program": "dft", "energy_above_hull_meV_per_atom": 38, "magnetic_order": "none"}, "notes_on_the_results": {"notes": ["Every transition is moved up by 0.37 eV, which without the coupling would make the least direct gap 2.28 eV, as in HSE06. The coupling narrows r²SCAN's least direct gap by 0.70 eV, to 1.22 eV, which the shift makes 1.58 eV. The band gap is taken as 1.58 eV too, since the change in r²SCAN's would leave the one in HSE06 at 1.61 eV, above that direct gap.", "Some polarisation reaches 1 per μm at 1.58 eV, and at 1.90 eV all of them do, a spread of 0.31 eV. The first polarisation lies along b and the last at 28° from c, 90° apart.", "Up to 9 eV, the mean ε₂, smoothed by 0.1 eV, has peaks of 13 at 3.3 eV and 12 at 4.8 eV.", "Light of 589 nm lies above the direct gap, so the index there is the real part of a complex one, which we haven't tested and which can change fast with the wavelength. The mean index rises by 0.4551 from 656 to 486 nm, for an Abbe number of 5.8, which doesn't count, since the crystal absorbs at or near those wavelengths.", "Sunlight (AM1.5G) offers 26.0 mA/cm² above the band gap of 1.58 eV, of which a film 500 nm thick on a mirror, with no reflection at its front, absorbs 23.9. With only the radiative loss of a perfect absorber with that gap, a film's efficiency would be 28.3%.", "Without the coupling, by the same functional and shift, absorption would reach 1 per μm at 2.35 eV, which is 0.08 eV above its band gap of 2.27 eV; the spread between polarisations would be 0.28 eV; the index at 589 nm would be 3.31; a film's efficiency would be 14.7%."]}, "run_times": {"this_property": ["r²SCAN single point, 2 runs (8 atoms): 23 s (200 k-points) and 32 s (48 k-points) on 4 vCPUs (Intel Xeon).", "r²SCAN single point with band energies, 5 runs (8 atoms, 48 k-points): from 11 s (bands at 41 k-points) to 20 s (bands at 106 k-points) on 4 vCPUs (Intel Xeon), summing to 67 s.", "HSE06 single point with band energies (8 atoms, 54 k-points, bands at 7 k-points): 22 s on 16 vCPUs (Intel Xeon).", "r²SCAN+SOC single point with band energies (8 atoms, 48 k-points, with a search for the band edges over many further k-points): 20 s on 16 vCPUs (Intel Xeon).", "r²SCAN+SOC single point with independent-particle optics (8 atoms, 108 k-points, 2,916-point k-mesh for the optics, 150 bands): 9.5 min on 16 vCPUs (Intel Xeon).", "r²SCAN single point with independent-particle optics (8 atoms, 108 k-points, 2,916-point k-mesh for the optics, 75 bands): 65 s on 16 vCPUs (Intel Xeon).", "r²SCAN single point with independent-particle optics (8 atoms, 108 k-points, 75 bands, k·p interpolation between the k-points): 48 s on 4 vCPUs (Intel Xeon).", "Together these used 3.2 vCPU-hours."]}}